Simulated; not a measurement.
{"formula": "Zr2Se0.25S0.75", "space_group": "Pnnm", "property": "random alloy", "of": {"alloy": "Zr2Se1-xSx", "x": 0.75}, "method": {"name": "r²SCAN on a special quasirandom cell of 72 atoms, at 0 K and without the entropy of mixing", "program": "The DFT code, and icet 4.0 for the arrangement", "known_error": "We have no test on such alloys, and in our tests on eight alloys of two metals, the mixing energy missed the measured or fitted one by 17 meV per atom on average, and by 48 in Cu–Au."}, "notes": ["Neither end member was found to have moments, and the cell was calculated without spin.", "The distances are means over each shared site's 7 or 8 nearest atoms.", "Se is spread evenly over 3 kinds of site, though real atoms may prefer one."], "structure": {"cell": {"a": 12.449, "b": 15.469, "c": 3.565}, "sites": [["Zr", "4g", 0.0332, 0.1096, 0], ["Zr", "4g", 0.0857, 0.5815, 0], ["Zr", "4g", 0.2985, 0.704, 0], ["Zr", "4g", 0.3454, 0.4754, 0], ["Zr", "4g", 0.3752, 0.9203, 0], ["Zr", "4g", 0.4242, 0.2503, 0], [{"Se": 0.25, "S": 0.75}, "4g", 0.0776, 0.2913, 0], [{"Se": 0.25, "S": 0.75}, "4g", 0.1814, 0.8485, 0], [{"Se": 0.25, "S": 0.75}, "4g", 0.2534, 0.0793, 0]], "relaxed_in": "r²SCAN", "starting_structure": "one between the relaxed Zr2Se and Zr2S, both begun in the structure of Zr2Se, which is a measured one from the Crystallography Open Database"}, "values": {"mixing_energy_meV_per_atom": 6.8, "interaction_parameter_eV_per_shared_site": 0.109, "formation_energy_eV_per_atom": -1.195, "density_g_per_cm3": 6.57, "volume_Å3_per_atom": 19.07, "volume_above_vegards_law_percent": 0.1, "mean_nearest_neighbour_distances_Å": {"Zr–Se": 2.76, "Zr–S": 2.71}}, "ground_state": {"method": "r²SCAN", "program": "dft", "energy_above_hull_meV_per_atom": 7}, "notes_on_the_results": {"notes": ["The mixing energy takes the end members on the cell's own k-points, and would be 7.0 meV per atom with them on their usual meshes. In our tests on small cells of metals, the k-points left errors of up to 4 meV per atom in the mixing energy.", "The structure is the supercell's average, in Zr2Se's symmetry, and the atoms lie up to 0.09 Å from its sites. A learned potential took the relaxation's first steps, and DFT finished it.", "The formation energy is relative to ω-Zr (lower in r²SCAN than its usual form), orthorhombic S₈ and trigonal Se."]}, "run_times": {"this_property": ["The learned potential PET-MAD, first guess at the structure, which DFT may not use, 2 runs (36 atoms): 13 to 26 s each on 4 vCPUs (AMD EPYC).", "r²SCAN single point, 17 runs: from 19 s (36 atoms, 60 k-points, light settings) to 85 s (72 atoms, 36 k-points, spin-polarised, light settings) on 16 vCPUs, summing to 13 min.", "r²SCAN relaxation (36 atoms, 60 k-points, 5 steps): 36 s on 16 vCPUs (AMD EPYC).", "r²SCAN single point with band energies (36 atoms, 72 k-points, bands at 84 k-points): 68 s on 16 vCPUs (AMD EPYC).", "r²SCAN single point, 21 runs: from 17 s (36 atoms, 90 k-points, light settings) to 4.9 min (72 atoms, 72 k-points) on 16 vCPUs (Intel Xeon), summing to 24 min.", "r²SCAN relaxation, 2 runs (5 steps): 55 s (36 atoms, 72 k-points) and 6.5 min (72 atoms, 36 k-points) on 16 vCPUs (Intel Xeon).", "r²SCAN single point with band energies (36 atoms, 84 k-points, bands at 97 k-points): 90 s on 16 vCPUs (Intel Xeon).", "The learned potential PET-MAD, relaxations of the shaken end members, with the choice of their supercell, 2 runs: 62 s (72 atoms) and 78 s (108 atoms) on 4 vCPUs (AMD EPYC).", "HSE06 single point with band energies, 2 runs (36 atoms, bands at 7 k-points): 1.7 min (24 k-points) and 3.1 min (12 k-points) on 32 vCPUs (Intel Xeon).", "icet and the learned potential PET-MAD, search for a special quasirandom structure, and its relaxation to start DFT from (72 atoms): 65 s on 4 vCPUs (AMD EPYC).", "Together these used 16 vCPU-hours.", "Its runs, timed or not, include those on its pure end members."]}}